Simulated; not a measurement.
{"formula": "Sc3IrB7", "space_group": "Cmcm", "property": "relaxed structure and formation energy", "method": {"name": "r²SCAN", "program": "dft", "known_error": "On alloys and other crystals with few anions or none in our tests, it missed measured formation enthalpies by 0.05 eV per atom and volumes by 1.5% on average. Its competing phases and elements may have used any of our builds. Put on one zero, their energies agreed within 0.13 meV per atom in nine of ten, but about one magnetic run in fifty ended in another state."}, "notes": ["A learned potential took the relaxation's first steps, and DFT finished it. No distortion of lower symmetry was looked for, except any that an order of spins or orbitals brings, so the crystal may be unstable against one.", "The values with spin–orbit coupling rest on a further run, with no atom moved. All the others leave it out.", "The hull is built from a list of measured and predicted phases of these elements, in the same method. Most of those were relaxed by a learned potential and then loosely by DFT, which in a few left the potential's cell as it was.", "In our tests the cohesive energies of 22 transition metals missed by 0.4 eV per atom on average, and a compound carries its elements' errors in proportion.", "The states at the Fermi level are averaged over about 0.1 eV.", "A label such as Sc1 counts that element's sites, in the structure's order.", "The formation energy is relative to hcp Sc (ferromagnetic in r²SCAN, unlike the real metal; the moments lower that metal by about 40 meV per Sc atom), fcc Ir and α-rhombohedral B.", "Our list of phases has no other structure of this formula, so none was compared."], "structure": {"cell": {"a": 3.335, "b": 14.902, "c": 9.017}, "sites": [["Sc", "4c", 0, 0.2506, 0.25], ["Sc", "8f", 0, 0.1082, 0.5568], ["Ir", "4c", 0, 0.0511, 0.25], ["B", "4c", 0, 0.4435, 0.25], ["B", "8f", 0, 0.272, 0.5328], ["B", "8f", 0, 0.3657, 0.6505], ["B", "8f", 0, 0.4836, 0.5936]], "relaxed_in": "r²SCAN", "before_relaxation": {"source": "a calculated one from the Alexandria database", "space_group": "Cmcm", "cell": {"a": 3.343, "b": 14.937, "c": 9.038}, "sites": [["Sc", "4c", 0, 0.25, 0.25], ["Sc", "8f", 0, 0.1083, 0.5567], ["Ir", "4c", 0, 0.0509, 0.25], ["B", "4c", 0, 0.4431, 0.25], ["B", "8f", 0, 0.272, 0.5321], ["B", "8f", 0, 0.3652, 0.6507], ["B", "8f", 0, 0.4838, 0.5934]]}}, "values": {"formation_energy_eV_per_atom": -0.803, "energy_above_hull_meV_per_atom": 51, "cohesive_energy_eV_per_atom": 6.49, "band_gap_eV": 0.0, "states_at_fermi_level_per_eV_per_atom": 0.22, "unenhanced_sommerfeld_coefficient_mJ_per_K2_per_mol_of_atoms": 0.52, "density_g_per_cm3": 5.97, "volume_Å3_per_atom": 10.19, "magnetic_order": "none", "formation_energy_with_spin_orbit_eV_per_atom": -0.803, "band_gap_with_spin_orbit_eV": 0.0, "states_at_fermi_level_with_spin_orbit_per_eV_per_atom": 0.22, "dimensions_of_bonding": 3, "is_polar": false, "nearest_neighbours_Å": {"B–B": 1.75, "Ir–B": 2.24, "Sc–B": 2.45}, "neighbours": {"Sc1": "11 B (6 at 2.57, 4 at 2.59 and 1 at 2.87 Å), 1 Ir at 2.97 Å and 8 Sc (4 at 3.20, 2 at 3.33 and 2 at 3.49 Å)", "Sc2": "11 B at 2.45 to 2.57 Å, 2 Ir at 2.89 and 2.94 Å and 7 Sc at 3.20 to 3.49 Å", "Ir": "10 B (4 at 2.24, 4 at 2.26 and 2 at 2.31 Å) and 5 Sc (2 at 2.89, 2 at 2.94 and 1 at 2.97 Å)", "B1": "2 B at 1.78 Å (105° apart), 2 Ir at 2.31 Å and 5 Sc (4 at 2.53 and 1 at 2.87 Å)", "B2": "3 B (1 at 1.75 and 2 at 1.89 Å) and 6 Sc (1 at 2.45, 3 at 2.57 and 2 at 2.59 Å)", "B3 and B4": "3 B at 1.75 to 1.83 Å, 2 Ir at 2.24 to 2.26 Å and 4 Sc at 2.52 to 2.57 Å"}, "shortest_distances_of_other_pairs_Å": {"Ir–Ir": 3.33}, "lowest_mixture_of_other_formulas": [{"formula": "ScB2", "space_group": "P6/mmm", "share_of_atoms": 0.409, "formation_energy_eV_per_atom": -0.903, "structure_is_from": "the Materials Project"}, {"formula": "Sc2IrB6", "space_group": "Pbam", "share_of_atoms": 0.409, "formation_energy_eV_per_atom": -0.792, "structure_is_from": "the Materials Project"}, {"formula": "ScIrB2", "space_group": "Pnma", "share_of_atoms": 0.182, "formation_energy_eV_per_atom": -0.879, "structure_is_from": "our own calculations"}], "energy_above_that_mixture_meV_per_atom": 51}, "notes_on_the_results": {"notes": ["The relaxed crystal is itself among the listed phases, one from Alexandria.", "No lower state came from starting with parallel spins."]}, "run_times": {"relaxation_and_ground_state": ["The learned potential PET-MAD, first guess at the structure, which DFT may not use (22 atoms): 14 s on 4 vCPUs (AMD EPYC).", "r²SCAN single point, 5 runs (22 atoms): from 13 s (192 k-points, light settings) to 39 s (450 k-points) on 4 vCPUs, summing to 2.1 min.", "r²SCAN relaxation (22 atoms, 192 k-points, 6 steps): 38 s on 4 vCPUs (Intel Xeon 6975P-C).", "r²SCAN single point with band energies (22 atoms, 240 k-points, bands at 208 k-points): 29 s on 4 vCPUs (AMD EPYC 9R45).", "r²SCAN single point with density of states (22 atoms, 80 k-points, 640-point k-mesh for the density of states): 27 s on 4 vCPUs (Intel Xeon 6975P-C).", "r²SCAN+SOC single point with density of states (22 atoms, 80 k-points, 640-point k-mesh for the density of states): 4 s on one H100 GPU.", "Together these used 16 vCPU-minutes and 4 s of an H100."]}}